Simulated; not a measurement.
{"formula": "Hf3Zr6N", "space_group": "Cmc2_1", "property": "orbital make-up of the electronic states", "method": {"name": "r²SCAN, with Löwdin's projections of the states", "program": "our DFT code", "known_error": "In our tests on 61 crystals, our DFT code and VASP agreed within 0.05 eV on a centre and 1 point on a share nine times in ten, but another choice of orbitals often changes a share by 10 to 60% of itself, and typically moves a centre by 0.1 eV, or by 0.3 for an early metal's d and 0.7 for a metal's p."}, "notes": ["Our DFT code projects the states on free atoms' orbitals, made orthogonal by Löwdin's method, and our own script averages over energy, so counts and shares are approximate.", "A shell's centre is the mean energy of the middle 80% of its filled states, over all its element's atoms, and its marks are the means around their 10% and 90% points. Its count includes its share of the bonds, so a formally empty shell has one too.", "What a shell has below the lowest energy that is counted, as in the 2s bands of N, O and F, is left out, so its count can be short.", "Energies are from the Fermi level, and states are counted down to −12 eV. A shell may have gaps between its marks, so its centre is a mean and needn't be a level. Weight in a distant band can pull a mark far out, and the centre too.", "Densities of states are of both spins, and are converged to about 5%, except beside narrow peaks and in dips. Those at the Fermi level are averaged over about 0.1 eV, so beside a steep edge they take in its tail.", "The rest of the states lies in shells that aren't named, such as most elements' outer s, or in no orbital, as between the atoms. Most metals' empty p shells aren't projected on, so their neighbours' counts and shares take in part of that weight.", "These states are calculated without spin–orbit coupling, which would split Hf 5d."], "values": {"filled_shells": {"Hf 5d": {"electrons_per_atom": 2.9, "centre_eV": -1.53, "lower_mark_eV": -3.6, "upper_mark_eV": -0.4}, "Zr 4d": {"electrons_per_atom": 3.0, "centre_eV": -1.5, "lower_mark_eV": -3.6, "upper_mark_eV": -0.4}, "N 2p": {"electrons_per_atom": 4.1, "centre_eV": -5.04, "lower_mark_eV": -5.6, "upper_mark_eV": -2.4}}, "states_at_the_fermi_level_per_eV_per_atom": 0.67, "mean_states_per_eV_per_atom_in_ranges_from_the_fermi_level": {"−1.5 to 0 eV": 1.06, "−0.3 to 0 eV": 0.67, "0 to 0.3 eV": 0.62, "0 to 1.5 eV": 1.14}, "shares_at_the_fermi_level_percent": {"Zr 4d": 60, "Hf 5d": 27, "N 2p": 1, "the rest": 13}, "states_at_the_fermi_level_per_eV_per_atom_of_its_element": {"Hf 5d": 0.6, "Zr 4d": 0.67, "N 2p": 0.045}}, "structure": {"cell": {"a": 9.722, "b": 16.939, "c": 5.143}, "sites": [["Hf", "4a", 0, 0.1112, 0], ["Hf", "8b", 0.1642, 0.387, 0.4992], ["Zr", "4a", 0, 0.2237, 0.5016], ["Zr", "4a", 0, 0.4431, 0.0044], ["Zr", "8b", 0.1634, 0.2785, 0.0053], ["Zr", "8b", 0.1655, 0.0546, 0.4982], ["N", "4a", 0, 0.3343, 0.2582]], "relaxed_in": "r²SCAN", "starting_structure": "a calculated one from the Alexandria database"}, "ground_state": {"method": "r²SCAN", "program": "our DFT code", "energy_above_hull_meV_per_atom": 24, "magnetic_order": "none"}, "notes_on_the_results": {"notes": ["Within 1.5 eV of the Fermi level the density of states, per eV and atom and averaged over about 0.1 eV, is highest (1.57) at +1.45 eV. Within 1.5 eV of the Fermi level it is lowest (0.59) at +0.15 eV."]}, "run_times": {"this_property": ["Our DFT code, r²SCAN single point with density of states (20 atoms, 175 k-points, 832-point k-mesh for the density of states): 3.1 min on 16 vCPUs (AMD EPYC)."]}}